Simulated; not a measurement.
{"formula": "Ti2VSn", "space_group": "P4/mmm", "property": "magnetic ground state among collinear orders", "method": {"name": "r²SCAN", "program": "dft", "known_error": "On metals of V to Ni other than oxides and halides in our tests, it told rightly whether a magnet has a net moment or is an antiferromagnet in 82 of 96, made strong magnets' net moments 14% too large on average, and gave moments to 13 of 22 that have no magnetic order. Its competing phases and elements may have used any of our builds. Put on one zero, their energies agreed within 0.13 meV per atom in nine of ten, but about one magnetic run in fifty ended in another state."}, "notes": ["The moments are spins alone, and a site's is that within a sphere whose radius is about 0.4 of its atom's shortest bond.", "The values with spin–orbit coupling rest on a further run, with no atom moved and the spins started along c. All the others leave it out.", "Plain r²SCAN's moments in the antiferromagnetic metals that we tested were about right where the measured ones are large, but 1 to 2 μB too high where those are about 2 μB or less. Plain r²SCAN also gives moments, small or large, to many metals that have no magnetic order."], "caution": "Some of these results are doubtful; see the notes after them.", "values": {"magnetic_order": "antiferromagnetic", "kind_of_order_is_decided_in_this_method": true, "net_moment_μB_per_formula_unit": 0.0, "site_moments_μB": {"Ti": [0.53, -0.53], "V": [1.42, -1.42]}, "with_spin_orbit": {"sizes_of_spin_moments_μB": {"Ti": 0.53, "V": 1.43}}, "without_it_on_the_same_k_points": {"sizes_of_spin_moments_μB": {"Ti": 0.53, "V": 1.43}}, "list_of_orders": [{"order": "the ground state's order (spins opposed in all of the Ti–V pairs at 2.75 Å, all of the Ti–Ti pairs at 3.32 Å, none of the V–V pairs at 3.37 Å and all at 6.06 Å)", "energy_meV_per_magnetic_atom": -29}, {"order": "parallel spins (0.4 μB on Ti)", "energy_meV_per_magnetic_atom": 0}, {"order": "spins opposed in all of the V–V pairs at 3.37 Å and all at 6.06 Å (no moment on Ti and 1.0 μB on V)", "energy_meV_per_magnetic_atom": 19.4}]}, "structure": {"cell": {"a": 3.4, "c": 5.979}, "sites": [["Ti", "2g", 0, 0, 0.2257], ["V", "1c", 0.5, 0.5, 0], ["Sn", "1d", 0.5, 0.5, 0.5]], "relaxed_in": "r²SCAN", "starting_structure": "a calculated one from the Alexandria database"}, "ground_state": {"method": "r²SCAN", "program": "dft", "energy_above_hull_meV_per_atom": 81}, "notes_on_the_results": {"notes": ["By their coarse meshes of k-points, the list's energies can be several meV off.", "Spins are parallel out to 4.81 Å, and opposed in all of the V–V pairs at 5.98 Å and in none at 6.80 Å. The spins form alternating (001) layers, 6.0 Å apart.", "This is the lowest state found from eight collinear starts. The list's distances and energies, per V, are from rougher runs with fewer k-points, on the structure relaxed from parallel spins. With the two compared states relaxed and with the full k-points, this state lies 38 meV per V below parallel spins. The list leaves out further states, from +22 up."]}}